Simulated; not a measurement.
{"formula": "MoN", "space_group": "P-6m2", "property": "dilute substitutional solute", "of": {"solute": "Ir"}, "method": {"name": "r²SCAN supercell, relaxed in a fixed cell and corrected for its strain", "program": "dft", "known_error": "In pure non-magnetic metals, plain r²SCAN missed 22 measured heats of solution by 0.13 eV on average and up to 0.5, 32 changes of volume by 0.6 Å³ and up to 3.8, with transition metals' the worst, and 18 bindings with a vacancy by 0.07 eV and up to 0.2, and all three heats at saturation were 0.3 to 0.7 eV too high; no compound was checked."}, "notes": ["One atom of Ir took the place of one of Mo or N in a supercell of 64 atoms that repeats every 9.5 Å, and the atoms were relaxed in the fixed cell. Each of two unlike sites was calculated."], "caution": "The crystal's structure or ground state is in some doubt; see the notes after the results.", "values": {"replaces": "Mo", "heat_of_solution_from_its_element_eV": 2.78, "chemical_potential_of_the_replaced_atom_for_that_heat_from_its_element_eV": 0.0, "heat_of_solution_at_saturation_eV": 3.46, "change_of_volume_Å3_per_solute_atom": 3.4}, "structure": {"cell": {"a": 2.862, "c": 2.84}, "sites": [["Mo", "1a", 0, 0, 0], ["N", "1d", "1/3", "2/3", 0.5]], "relaxed_in": "r²SCAN", "starting_structure": "a calculated one from the Open Quantum Materials Database"}, "ground_state": {"method": "r²SCAN", "program": "dft", "energy_above_hull_meV_per_atom": 140, "magnetic_order": "none"}, "notes_on_the_results": {"notes": ["Its heat of solution on Mo is 2.78 eV, counted from fcc Ir (space group Fm-3m). By these energies the host lies above a mixture of other phases, and so can't grow in equilibrium. The conditions that those would set stand in for its growth, with a chemical potential, counted from the element at 0 K, of 0.00 eV for Mo. The heat would be 3.31 eV on N. At saturation the heat on Mo is 3.46 eV, with chemical potentials, counted from the elements at 0 K, of −0.68 eV for Ir and 0.00 eV for Mo, in equilibrium with elemental Mo and solid MoIr from the Materials Project. The higher the heat at saturation, the less dissolves. The host lies 140 meV per atom above its competing phases of other formulas, and is taken as level with them for the chemical potentials, which is a convention: setting them by the host and some of those phases could move a heat by many times that much.", "With the Ir on Mo, relaxing moves the nearest atoms: 6 N by 0.14 Å outwards. The Ir ends 0.40 Å off the site, and as nearest neighbours has 6 N at 2.04 to 2.50 Å. By the cell's stress and the host's bulk modulus, each atom of Ir would swell the crystal by 3.4 Å³, or 34% of a mean atom's volume. For the fixed cell's strain, 0.01 eV has been taken off its energy there. The Ir has next to no moment.", "On N the Ir would change the volume by +15.7 Å³, and has 6 Mo at 2.41 Å.", "No site between the atoms was calculated. Each cell was relaxed again after the Ir had been pushed 0.3 Å off its place, so that no symmetry could hold it. That gained no more than 0.02 eV. A lower form may still have been missed. Zero-point motion and the entropy of vibrations are left out.", "The remaining notes are on the crystal's structure and ground state.", "Another structure of this formula, a measured one (COD 1532798) in space group P6_3mc, lies 107 meV per atom below the crystal."]}, "run_times": {"this_property": ["Choice of a supercell: 4 s on 16 vCPUs (AMD EPYC).", "r²SCAN single point (2 atoms, 6,912 k-points): 7 s on 4 vCPUs (Intel Xeon 6975P-C).", "r²SCAN single point, 2 runs (2 atoms, 6,912 k-points): 12 to 14 s each on 4 vCPUs (AMD EPYC).", "r²SCAN single point, 4 runs (64 atoms): from 36 s (3×3×3 k-mesh, spin-polarised) to 99 s (6×6×6 k-mesh) on 16 vCPUs (AMD EPYC), summing to 4.4 min.", "r²SCAN relaxation in a fixed cell, 6 runs (64 atoms, 3×3×3 k-mesh): from 37 s (5 steps) to 78 s (7 steps) on 16 vCPUs (AMD EPYC), summing to 5.4 min.", "Together these used 2.7 vCPU-hours.", "Its runs, timed or not, include those on the perfect crystal, but not any shared ones behind its elements' energies and its competing phases."]}}